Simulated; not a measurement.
{"formula": "ScCo2Ge2", "space_group": "I4/mmm", "property": "orbital make-up of the electronic states", "method": {"name": "r²SCAN, with Löwdin's projections of the states", "program": "our DFT code", "known_error": "In our tests on 61 crystals, our DFT code and VASP agreed within 0.05 eV on a centre and 1 point on a share nine times in ten, but another choice of orbitals often changes a share by 10 to 60% of itself, and typically moves a centre by 0.1 eV, or by 0.3 for an early metal's d and 0.7 for a metal's p."}, "notes": ["Our DFT code projects the states on free atoms' orbitals, made orthogonal by Löwdin's method, and our own script averages over energy, so counts and shares are approximate.", "A shell's centre is the mean energy of the middle 80% of its filled states, over all its element's atoms, and its marks are the means around their 10% and 90% points. Its count includes its share of the bonds, so a formally empty shell has one too.", "Energies are from the Fermi level, and states are counted down to −12 eV, or −17 for Sc 3d, Ge 4s and Ge 4p. A shell may have gaps between its marks, so its centre is a mean and needn't be a level. Weight in a distant band can pull a mark far out, and the centre too.", "Densities of states are of both spins, and are converged to about 5%, except beside narrow peaks and in dips. Those at the Fermi level are averaged over about 0.1 eV, so beside a steep edge they take in its tail.", "The rest of the states lies in shells that aren't named, such as most elements' outer s, or in no orbital, as between the atoms. Most metals' empty p shells aren't projected on, so their neighbours' counts and shares take in part of that weight.", "The d shell of Sc is wide enough to take in part of the neighbours' states, so its weight in the filled states and at the Fermi level can be too high.", "The remaining notes are on the crystal's structure and ground state.", "r²SCAN puts the magnetic metals Cr, Fe and Co too low in energy beside many of their compounds, so one that has been made can seem unstable, most of all where that element is among its competing phases."], "caution": "The crystal's structure or ground state is in some doubt; see the notes after the results.", "structure": {"cell": {"a": 3.824, "c": 9.966}, "sites": [["Sc", "2a", 0, 0, 0], ["Co", "4d", 0, 0.5, 0.25], ["Ge", "4e", 0, 0, 0.3766]], "relaxed_in": "r²SCAN", "starting_structure": "a calculated one from the Open Quantum Materials Database"}, "values": {"filled_shells": {"Sc 3d": {"electrons_per_atom": 1.9, "centre_eV": -2.28, "lower_mark_eV": -6.9, "upper_mark_eV": -0.4}, "Co 3d": {"electrons_per_atom": 8.0, "centre_eV": -2.0, "lower_mark_eV": -3.9, "upper_mark_eV": -0.8}, "Ge 4s": {"electrons_per_atom": 1.4, "centre_eV": -9.72, "lower_mark_eV": -11.5, "upper_mark_eV": -5.4}, "Ge 4p": {"electrons_per_atom": 3.1, "centre_eV": -3.95, "lower_mark_eV": -6.9, "upper_mark_eV": -1.8}}, "states_at_the_fermi_level_per_eV_per_atom": 0.41, "mean_states_per_eV_per_atom_in_ranges_from_the_fermi_level": {"−1.5 to 0 eV": 1.01, "−0.3 to 0 eV": 0.35, "0 to 0.3 eV": 0.56, "0 to 1.5 eV": 0.61}, "shares_at_the_fermi_level_percent": {"Co 3d": 50, "Sc 3d": 28, "Ge 4p": 14, "Ge 4s": 2, "the rest": 6}, "states_at_the_fermi_level_per_eV_per_atom_of_its_element": {"Sc 3d": 0.58, "Co 3d": 0.51, "Ge 4s": 0.017, "Ge 4p": 0.14}}, "ground_state": {"method": "r²SCAN", "program": "our DFT code", "energy_above_hull_meV_per_atom": 16, "magnetic_order": "antiferromagnetic", "kind_of_order_is_decided_in_this_method": false}, "notes_on_the_results": {"notes": ["Within 1.5 eV of the Fermi level the density of states, per eV and atom and averaged over about 0.1 eV, is highest (1.92) at −1.15 eV. It stays above half of that from −2.98 to −0.78 eV, which reaches beyond those 1.5 eV. Within 1.5 eV of the Fermi level it is lowest (0.32) at −0.15 eV.", "The remaining notes are on the crystal's structure and ground state.", "The magnetic order is undecided, since the lowest states are too close to rank with confidence. DFT often gives a metal weak moments that the real one lacks, so this one's may not be real."]}, "run_times": {"this_property": ["Our DFT code, r²SCAN single point with density of states (10 atoms, 324 k-points, 2,023-point k-mesh for the density of states, spin-polarised): 37 s on 16 vCPUs (AMD EPYC)."]}}